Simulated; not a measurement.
{"formula": "Cu2CdO4", "space_group": "I4_1/a", "property": "orbital make-up of the electronic states", "method": {"name": "r²SCAN, with Löwdin's projections of the states", "program": "our DFT code", "known_error": "In our tests on 61 crystals, our DFT code and VASP agreed within 0.05 eV on a centre and 1 point on a share nine times in ten, but another choice of orbitals often changes a share by 10 to 60% of itself, and typically moves a centre by 0.1 eV, or by 0.3 for an early metal's d and 0.7 for a metal's p."}, "notes": ["Our DFT code projects the states on free atoms' orbitals, made orthogonal by Löwdin's method, and our own script averages over energy, so counts and shares are approximate.", "A shell's centre is the mean energy of the middle 80% of its filled states, over all its element's atoms, and its marks are the means around their 10% and 90% points. Its count includes its share of the bonds, so a formally empty shell has one too.", "What a shell has below the lowest energy that is counted, as in the 2s bands of N, O and F, is left out, so its count can be short.", "In our tests against measurement (in arXiv:1505.05245 and arXiv:2007.11150), r²SCAN put the d states of Zn and Cd 1.6 to 3.2 eV too high.", "Energies are from the valence-band top, and states are counted down to −12 eV, or −17 for Cd 4d. A shell may have gaps between its marks, so its centre is a mean and needn't be a level. Weight in a distant band can pull a mark far out, and the centre too.", "The shares of the highest filled and the lowest empty state are means over any states that are degenerate with them. Those within 0.3 eV can differ, since a flatter band nearby can outweigh that state.", "The rest of the states lies in shells that aren't named, such as most elements' outer s, or in no orbital, as between the atoms. Most metals' empty p shells aren't projected on, so their neighbours' counts and shares take in part of that weight.", "The remaining notes are on the crystal's structure and ground state.", "The gap of an oxide of Zn, Cd, In or tetravalent Sn in r²SCAN is often half the real one."], "structure": {"origin_choice": 2, "cell": {"a": 5.648, "c": 9.358}, "sites": [["Cu", "8c", 0, 0, 0], ["Cd", "4b", 0, 0.25, 0.625], ["O", "16f", 0.1424, 0.0284, 0.8252]], "relaxed_in": "r²SCAN", "starting_structure": "a calculated one from the Materials Project"}, "values": {"filled_shells": {"Cu 3d": {"electrons_per_atom": 9.0, "centre_eV": -3.21, "lower_mark_eV": -5.6, "upper_mark_eV": -1.3}, "Cd 4d": {"electrons_per_atom": 9.9, "centre_eV": -6.45, "lower_mark_eV": -7.0, "upper_mark_eV": -4.6}, "O 2p": {"electrons_per_atom": 5.0, "centre_eV": -3.08, "lower_mark_eV": -6.2, "upper_mark_eV": -0.6}}, "shares_within_0.3_eV_of_the_valence_band_top_percent": {"O 2p": 81, "Cu 3d": 14, "Cd 4d": 3, "the rest": 1}, "shares_within_0.3_eV_of_the_conduction_band_bottom_percent": {"O 2p": 53, "Cu 3d": 40, "Cd 4d": 1, "the rest": 6}, "shares_of_the_highest_filled_state_percent": {"O 2p": 84, "Cu 3d": 12, "Cd 4d": 3, "the rest": 1}, "shares_of_the_lowest_empty_state_percent": {"O 2p": 52, "Cu 3d": 41, "Cd 4d": 1, "the rest": 6}}, "ground_state": {"method": "r²SCAN", "program": "our DFT code", "energy_above_hull_meV_per_atom": 0, "magnetic_order": "none"}, "run_times": {"this_property": ["Our DFT code, r²SCAN single point with density of states (14 atoms, 6×6×6 k-mesh, 12×12×12 k-mesh for the density of states): 11 s on 16 vCPUs (AMD EPYC)."]}}